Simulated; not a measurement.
{"formula": "NiCu4", "space_group": "R-3m", "property": "optical response and colour of a metal", "method": {"name": "r²SCAN", "program": "dft", "known_error": "In our tests on 21 metals, its reflectance near 633 nm missed the measured one by 4 percentage points in the median, but by 19 to 28 in copper, TiN and AuAl₂, and in an earlier test by 38 in VN."}, "notes": ["The spectrum is that of independent particles, without local fields or spin–orbit coupling. The free electrons' damping isn't calculated, but taken as 0.1 eV. The transitions between bands are smeared by 0.1 eV, and their lifetimes, which would smooth peaks and dips, are left out.", "A reflectance is a flat surface's at normal incidence, and the colour is that of its mirror reflection in daylight. They and ε are means over polarisations. The film is free-standing and has that mean ε, and the sunlight is AM1.5G. The sphere is far smaller than the wavelength, and a value for a range is a mean over photon energy.", "r²SCAN puts the filled d bands of Cu too high, so any transitions from them begin too low, in a true metal by some tenths of an eV. These are the figures of the magnetic order that is given, and can change much with that order. The plasma energy and colour can be far off if the moments are false.", "The lowest plasmon is taken as the first energy at which ε₁ rises through zero with an ε₂ under 2, or under 5 if that zero is sharp. The strongest peak of energy loss can lie far higher. Over 8 eV ε₁ often grazes zero, so the plasmon can be many eV wide, and another zero could have counted. Its energy hasn't been tested against measurement."], "caution": "The crystal's structure or ground state is in some doubt; see the notes after the results.", "structure": {"cell": {"a": 2.51, "c": 30.779}, "sites": [["Ni", "3a", 0, 0, 0], ["Cu", "6c", 0, 0, 0.2004], ["Cu", "6c", 0, 0, 0.3991]], "relaxed_in": "r²SCAN", "starting_structure": "a calculated one from the Alexandria database"}, "values": {"unscreened_plasma_energy_of_free_electrons_eV": 7.29, "least_unscreened_plasma_energy_over_polarisations_eV": 6.87, "polarisation_of_plasmon_and_onset": "none, as they are those of the mean ε", "lowest_plasmon_eV": 10.56, "interband_onset_eV": null, "reflectance_percent": {"450 nm": 59, "550 nm": 65, "633 nm": 69, "650 nm": 70}, "permittivity_at_633_nm": {"ε1": -12, "ε2": 14}, "interband_ε2": {"0.5 eV": 63, "0.75 eV": 39, "1 eV": 23, "1.25 eV": 17, "1.5 eV": 14, "2 eV": 13, "3 eV": 8.4, "5 eV": 5.8}, "plasmonic_quality_−ε1/ε2_at_633_nm": 0.84, "colour_CIELAB": {"L*": 85, "a*": 0, "b*": 6, "C*": 6}, "sunlight_absorbed_by_an_opaque_piece_percent": 26, "daylight_through_a_10_nm_film_percent": 30, "width_of_hyperbolic_range_eV": 0.0, "absorption_of_a_small_sphere_in_water_um2_per_um3": {"400 to 700 nm": 22, "700 to 1350 nm": 3.5}, "mean_interband_ε2_from_800_to_2500_nm": 28}, "ground_state": {"method": "r²SCAN", "program": "dft", "energy_above_hull_meV_per_atom": 14, "magnetic_order": "ferromagnetic", "kind_of_order_is_decided_in_this_method": false}, "notes_on_the_results": {"notes": ["The free electrons' plasma energy is 7.29 eV (7.5 across c and 6.9 along c). The mean ε₁ first rises through zero at 4.69 eV, but with an ε₂ of 4.3 that is too damped to count as a plasmon. With such a loss a zero counts only if its width is under a fifth of its energy, and this one's width is 1.63 eV. The lowest zero that is sharp, or has little loss, is the plasmon at 10.56 eV.", "Up to 8 eV, the mean ε₂ of the transitions between bands has a local peak of 7.7 at 5.3 eV. It is already over 1 at 0.3 eV, the lowest energy that is looked at, so no onset is given. A clear window, in which it stays under 1 just above the plasmon, is looked for only where the plasmon lies under 5 eV.", "At 633 nm, depending on the polarisation, it reflects 68% across c and 70% along c, a contrast of 2 points.", "Between 0.5 and 5 eV, a small sphere of it in water absorbs with its most prominent peak at 4.36 eV, where its cross-section for each volume is 86 μm² per μm³ and ε is −1.6 + 4.6i. The sphere's plasmon needs ε₁ near −3.5 and a small ε₂.", "The remaining notes are on the crystal's structure and ground state.", "The magnetic order is undecided, since the lowest states are too close to rank with confidence. DFT often gives a metal weak moments that the real one lacks, so this one's may not be real."]}, "run_times": {"this_property": ["r²SCAN single point with independent-particle optics (5 atoms, 1,600 k-points, 75 bands, k·p interpolation between the k-points, spin-polarised): 2.5 min on 4 vCPUs (AMD EPYC)."]}}